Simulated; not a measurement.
{"formula": "Cs5SbS4F2", "space_group": "Amm2", "property": "relaxed structure and formation energy", "method": {"name": "r²SCAN+rVV10", "program": "dft"}, "notes": ["A learned potential took the relaxation's first steps, and DFT finished it. No distortion of lower symmetry was looked for, except any that an order of spins or orbitals brings, so the crystal may be unstable against one.", "The values with spin–orbit coupling rest on a further run, with no atom moved. All the others leave it out.", "The hull is built from a list of measured and predicted phases of these elements, in the same method. Most of those were relaxed by a learned potential and then loosely by DFT, which in a few left the potential's cell as it was.", "A label such as Cs1 counts that element's sites, in the structure's order.", "Our list of phases has no other structure of this formula, so none was compared.", "The gap in r²SCAN+rVV10 is typically 20 to 30% too narrow, by our tests."], "values": {"formation_energy_eV_per_atom": -1.656, "energy_above_hull_meV_per_atom": 73, "cohesive_energy_eV_per_atom": 3.39, "band_gap_eV": 2.57, "gap_is_direct": true, "least_direct_gap_eV": 2.57, "density_g_per_cm3": 3.63, "volume_Å3_per_atom": 36.32, "magnetic_order": "none", "formation_energy_with_spin_orbit_eV_per_atom": -1.655, "band_gap_with_spin_orbit_eV": 2.57, "least_direct_gap_with_spin_orbit_eV": 2.57, "dimensions_of_bonding": 3, "is_polar": true, "nearest_neighbours_Å": {"Sb–S": 2.34, "Cs–F": 2.81}, "neighbours": {"Cs1": "2 F at 2.81 Å (137° apart) and 2 S at 3.39 Å [CsF₂S₂, with angles of 100, 103 and 137°]", "Cs2": "2 F at 2.91 and 2.97 Å (86° apart) and 4 S at 3.41 to 3.98 Å", "Sb": "4 S at 2.34 Å [SbS₄ tetrahedron]", "S1": "1 Sb at 2.34 Å and 5 Cs (1 at 3.39, 2 at 3.60 and 2 at 3.98 Å)", "S2": "1 Sb at 2.34 Å and 4 Cs (2 at 3.41 and 2 at 3.55 Å)", "F": "5 Cs (1 at 2.81, 2 at 2.91 and 2 at 2.97 Å)"}, "lowest_mixture_of_other_formulas": [{"formula": "Cs3SbS4", "space_group": "Pnma", "share_of_atoms": 0.667, "formation_energy_eV_per_atom": -1.135, "structure_is_from": "the Materials Project"}, {"formula": "CsF", "space_group": "Fm-3m", "share_of_atoms": 0.333, "formation_energy_eV_per_atom": -2.919, "structure_is_from": "the Materials Project"}], "energy_above_that_mixture_meV_per_atom": 73}, "structure": {"cell": {"a": 9.03, "b": 12.32, "c": 7.836}, "sites": [["Cs", "2a", 0, 0, 0], ["Cs", "8f", 0.2263, 0.1992, 0.3934], ["Sb", "2b", 0.5, 0, 0.8947], ["S", "4c", 0.288, 0, 0.7218], ["S", "4e", 0.5, 0.1503, 0.0766], ["F", "4d", 0, 0.2128, 0.1303]], "relaxed_in": "r²SCAN+rVV10", "before_relaxation": {"source": "a calculated one from the Alexandria database", "space_group": "Amm2", "cell": {"a": 9.11, "b": 13.026, "c": 7.937}, "sites": [["Cs", "2a", 0, 0, 0], ["Cs", "8f", 0.2301, 0.2003, 0.4022], ["Sb", "2b", 0.5, 0, 0.8913], ["S", "4c", 0.2875, 0, 0.7197], ["S", "4e", 0.5, 0.1441, 0.0729], ["F", "4d", 0, 0.2047, 0.1374]]}}, "notes_on_the_results": {"notes": ["The formation energy is relative to bcc Cs, rhombohedral Sb, orthorhombic S₈ and F₂ molecules.", "No moments survive from a start with parallel spins.", "The band gap is direct, at the zone-boundary point k = (0, 1, 0). Here k is in the reciprocal axes of the conventional cell."], "on_the_method": {"known_error": "On compounds with a large volume per atom in our tests, it missed measured formation enthalpies by 0.06 eV per atom and volumes by 1.7% on average. Its competing phases and elements may have used any of our builds. Put on one zero, their energies agreed within 0.13 meV per atom in nine of ten, but about one magnetic run in fifty ended in another state."}}, "run_times": {"relaxation_and_ground_state": ["The learned potential PET-MAD, first guess at the structure, which DFT may not use (12 atoms): 13 s on 4 vCPUs (Intel Xeon).", "r²SCAN+rVV10 single point, 2 runs (12 atoms): 15 s (16 k-points) and 29 s (3×3×3 k-mesh, spin-polarised) on 4 vCPUs (Intel Xeon).", "r²SCAN+rVV10 relaxation, 2 runs (12 atoms): 7 s (96 k-points, 2 steps) and 26 s (3×3×3 k-mesh, 8 steps) on 16 vCPUs (Intel Xeon).", "r²SCAN+rVV10 single point with band energies (12 atoms, 36 k-points, bands at 54 k-points): 19 s on 16 vCPUs (Intel Xeon).", "r²SCAN+rVV10 single point with band energies (12 atoms, 36 k-points, bands at 4 k-points): 23 s on 4 vCPUs (Intel Xeon).", "r²SCAN+rVV10+SOC single point with band energies (12 atoms, 16 k-points, bands at 10 k-points): 16 s on 16 vCPUs (Intel Xeon).", "Together these used 23 vCPU-minutes."]}}